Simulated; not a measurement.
{"formula": "LaMn4O(BO3)3", "space_group": "Cm", "property": "band gap and magnetic moments under pressure", "method": {"name": "r²SCAN+U (U = 1.7 eV on Mn), from cells of slightly less and more volume with the shape and atoms relaxed, at 0 K", "program": "dft", "known_error": "In our tests of r²SCAN on nine mostly stiff crystals without moments, the gap's dE/d ln V was on average 1.0 eV from the measured one and its dE/dP 7 meV per GPa, though a soft crystal's error per GPa can be many times that, and those tests say nothing of a magnet's slopes."}, "notes": ["The remaining notes are on the crystal's structure and ground state.", "In our tests on oxides of divalent Mn or Ni, the gap in r²SCAN with a U was mostly too narrow, by up to 1.8 eV.", "r²SCAN+U can choose the wrong magnetic order, or give one to a crystal that really has none."], "caution": "Some of these results are doubtful; see the notes after them.", "structure": {"cell": {"a": 7.816, "b": 15.512, "c": 3.447, "beta": 100.25}, "sites": [["La", "2a", -0.0022, 0, -0.0017], ["Mn", "4b", 0.1557, 0.3845, 0.3476], ["Mn", "4b", 0.2968, 0.1783, 0.6775], ["B", "2a", 0.3994, 0, 0.7248], ["B", "4b", 0.4762, 0.3011, 0.1058], ["O", "2a", 0.2223, 0, 0.6032], ["O", "2a", 0.799, 0, 0.4152], ["O", "4b", 0.129, 0.1532, 0.1115], ["O", "4b", 0.3212, 0.3353, 0.9133], ["O", "4b", 0.478, 0.2235, 0.2974], ["O", "4b", 0.4852, 0.0776, 0.7835]], "relaxed_in": "r²SCAN+U (U = 1.7 eV on Mn)", "starting_structure": "a calculated one from the Open Quantum Materials Database"}, "values": {"gap_slope_with_pressure_meV_per_GPa": null, "gap_slope_with_log_volume_eV": null, "least_direct_gap_slope_with_log_volume_eV": null, "log_moment_slope_with_log_volume": null, "hydrostatic_bulk_modulus_GPa": null}, "ground_state": {"method": "r²SCAN+U", "program": "dft", "energy_above_hull_meV_per_atom": 40, "band_gap_eV": 2.91, "magnetic_order": "antiferromagnetic"}, "notes_on_the_results": {"notes": ["Under pressure the cell's shape doesn't follow smoothly, so the numbers that follow may be far off, and don't count as results. With 2% less and more volume (steps of 0.02 in ln V), and the shape and atoms relaxed, in the same magnetic order, the pressure changes by +1.96 and −1.83 GPa, which is a bulk modulus of 94.9 GPa. Each 1% of volume changes a by 0.51%, b by 0.64% and c by −0.07%, and the angles too. The r²SCAN+U gap changes by +17 meV when squeezed and by −18 meV when stretched, so dE/d ln V is −0.87 eV and dE/dP is 9.2 meV per GPa. The least direct gap changes by +5 meV when squeezed and by −36 meV when stretched. Those make no single slope. The squeezed side alone gives a dE/d ln V of −0.23 eV and the stretched side −1.80, and neither counts as a result. The integral of the spin density's size, which is 1.10 μB per atom, changes by −0.20% when squeezed and by +0.14% when stretched, so d ln m/d ln V is 0.09.", "Its elastic constants didn't settle whether the structure is mechanically stable, and these results are for it with its symmetry kept."]}, "run_times": {"this_property": ["r²SCAN+U relaxation in a fixed cell, 9 runs (18 atoms, 192 k-points, spin-polarised): from 52 s (1 step) to 3.0 min (6 steps) on 16 vCPUs (Intel Xeon), summing to 21 min.", "r²SCAN+U single point with band energies, 3 runs (18 atoms, 192 k-points, spin-polarised): from 43 s (bands at 68 k-points) to 70 s (bands at 109 k-points) on 16 vCPUs (Intel Xeon), summing to 2.6 min.", "Together these used 6.3 vCPU-hours."]}}